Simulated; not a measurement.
{"formula": "Sr3Ni2Ga9", "space_group": "Immm", "property": "orbital make-up of the electronic states", "method": {"name": "r²SCAN, with Löwdin's projections of the states", "program": "our DFT code", "known_error": "In our tests on 61 crystals, our DFT code and VASP agreed within 0.05 eV on a centre and 1 point on a share nine times in ten, but another choice of orbitals often changes a share by 10 to 60% of itself, and typically moves a centre by 0.1 eV, or by 0.3 for an early metal's d and 0.7 for a metal's p."}, "notes": ["Our DFT code projects the states on free atoms' orbitals, made orthogonal by Löwdin's method, and our own script averages over energy, so counts and shares are approximate.", "A shell's centre is the mean energy of the middle 80% of its filled states, over all its element's atoms, and its marks are the means around their 10% and 90% points. Its count includes its share of the bonds, so a formally empty shell has one too.", "Energies are from the Fermi level, and states are counted down to −12 eV, or −17 for Ga 4s and Ga 4p. A shell may have gaps between its marks, so its centre is a mean and needn't be a level. Weight in a distant band can pull a mark far out, and the centre too.", "Densities of states are of both spins, and are converged to about 5%, except beside narrow peaks and in dips. Those at the Fermi level are averaged over about 0.1 eV, so beside a steep edge they take in its tail.", "The rest of the states lies in shells that aren't named, such as most elements' outer s, or in no orbital, as between the atoms. Most metals' empty p shells aren't projected on, so their neighbours' counts and shares take in part of that weight.", "The empty d shell of Sr is projected on for the shares, and not for the counts.", "The d shell of Sr is wide enough to take in part of the neighbours' states, so its weight at the Fermi level can be too high."], "structure": {"cell": {"a": 4.241, "b": 10.614, "c": 12.375}, "sites": [["Sr", "2a", 0, 0, 0], ["Sr", "4i", 0, 0, 0.3094], ["Ni", "4h", 0, 0.2269, 0.5], ["Ga", "2d", 0.5, 0, 0.5], ["Ga", "8l", 0, 0.2873, 0.1134], ["Ga", "8l", 0, 0.3415, 0.3313]], "relaxed_in": "r²SCAN", "starting_structure": "a calculated one from the Alexandria database"}, "values": {"filled_shells": {"Ni 3d": {"electrons_per_atom": 8.9, "centre_eV": -1.86, "lower_mark_eV": -3.0, "upper_mark_eV": -1.0}, "Ga 4s": {"electrons_per_atom": 1.2, "centre_eV": -6.46, "lower_mark_eV": -9.5, "upper_mark_eV": -2.3}, "Ga 4p": {"electrons_per_atom": 2.3, "centre_eV": -3.11, "lower_mark_eV": -7.7, "upper_mark_eV": -0.7}}, "states_at_the_fermi_level_per_eV_per_atom": 0.42, "mean_states_per_eV_per_atom_in_ranges_from_the_fermi_level": {"−1.5 to 0 eV": 0.55, "−0.3 to 0 eV": 0.34, "0 to 0.3 eV": 0.44, "0 to 1.5 eV": 0.37}, "shares_at_the_fermi_level_percent": {"Ga 4p": 47, "Sr 4d": 23, "Ni 3d": 16, "Ga 4s": 9, "the rest": 5}, "states_at_the_fermi_level_per_eV_per_atom_of_its_element": {"Sr 4d": 0.45, "Ni 3d": 0.49, "Ga 4s": 0.057, "Ga 4p": 0.31}}, "ground_state": {"method": "r²SCAN", "program": "our DFT code", "energy_above_hull_meV_per_atom": 114, "magnetic_order": "none"}, "notes_on_the_results": {"notes": ["Within 1.5 eV of the Fermi level the density of states, per eV and atom and averaged over about 0.1 eV, is highest (1.05) at the lower end of that range. Within 1.5 eV of the Fermi level it is lowest (0.30) at +1.45 eV."]}, "run_times": {"this_property": ["Our DFT code, r²SCAN single point with density of states, 2 runs (14 atoms, 9×9×9 k-mesh, 17×17×17 k-mesh for the density of states): 3.3 to 5.7 min each on 16 vCPUs (Intel Xeon).", "Of these, the runs added for the analysis of the shells (methods run: r²SCAN) used 90 vCPU-minutes.", "Of these, the runs added for the analysis of the Fermi level (methods run: r²SCAN) used 53 vCPU-minutes.", "A calculation may also rest on runs that weren't added for it."]}}